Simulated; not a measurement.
{"step": "acac* + H2O* → Hacac* + OH*", "abbreviations": {"Hacac": "acetylacetone (enol), C5H8O2", "acac": "acetylacetonate, C5H7O2"}, "face": "Rh(111)", "about": "Part of a network of reactions for the thermal atomic layer deposition of Rh on itself. The slab was cut from the crystal at rev-vdW-DF2's lattice (a = 3.811 Å), and is 6.6 Å thick, with its lowest 50% of atoms held. In rev-vdW-DF2's tests of this slab with Cl, CO and an adatom, a finer k-mesh than the energies' moved an energy of adsorption by up to 0.01 eV (0.6%), a wider cell (where the site was the same) by 0.04 eV (2.1%), and more held layers by 0.06 eV (3.0%), where the percentages are of those energies' mean size. The clean slab has no moment in rev-vdW-DF2, but r²SCAN+rVV10 has a magnetic state that is 3 meV an atom lower, which isn't used.", "method": "Plane-wave PAW DFT in our DFT code. rev-vdW-DF2 made the structures and vibrations, from starts that learned potentials proposed, and r²SCAN+rVV10, optB88-vdW and RPBE are single points on those structures. optB88-vdW is close kin to rev-vdW-DF2, so their agreement shows little, and RPBE has no dispersion, so it binds large fragments too weakly. A star marks what is adsorbed. Each fragment is alone in its cell on a clean face, where a film that grows is crowded and rough. Energies are electronic, with no zero-point energy unless they say so. The slab is Rh64, with its lowest 32 atoms held, in a cell of 1.01 nm² by 25 Å, with a dipole correction. Its k-mesh is 2×2 shifted for structures and 3×3 shifted for energies, which are extrapolated from a Gaussian smearing of 0.2 eV. Each energy had a search for lower electronic states. rev-vdW-DF2's also tested for a magnet, and the other methods have spin only where it found one. Wavenumbers are with the slab held still, so by the reduced mass the stretch of a bond to one of its atoms is too low, by up to about half where that atom is much the lighter. Reactants and products are each at their lowest found, and apart, from runs that aren't among those timed here. Atoms count as bonded within 1.22 times the sum of their covalent radii plus 0.1 Å, and hollows of different stacking aren't told apart.", "search": "The learned potential PET-MAD began 18 scans and 40 guesses with the bonds half made, and refined the lowest, which it also tried at 24 other places. Another learned potential climbed from 32 copies of the lowest tops. DFT tried 3 of the lowest paths, and a lower one may exist. Moves between sites and conformers are taken to be faster than the step. One calculator jumped between all these structures, which is the likely cause of any warning on its trajectory's energy.", "known_errors": ["Against 15 barriers of small molecules on Ru, Rh, Ir and NiAl, derived from measurements (three are those of functionals that match molecular beams, one of them RPBE), the mean absolute error was 0.41 eV (46% of the mean size) in rev-vdW-DF2, 0.50 (55%) in r²SCAN+rVV10, 0.35 (39%) in optB88-vdW and 0.16 (18%) in RPBE. On average rev-vdW-DF2 put the 7 from the gas 0.56 eV (77%) too low, the 5 splittings on the surface 0.29 eV (31%) too low and the 3 recombinations 0.28 eV (22%) too high. In rev-vdW-DF2, 29 differences between them of over 0.2 eV (0.87 on average) were 58% off, and 86% had the right sign. So rev-vdW-DF2 missed our pass mark (0.2 eV and 25%, with differences under 50% off and 85% right in sign). RPBE met it. Trends between faces are barely tested. No measured case had a halogen, a precursor or a large ligand, or was on Mo or a silicide.", "A random 162 steps were searched again on PET-MAD alone, about three times as hard and from another seed. In rev-vdW-DF2 its top was over 0.1 eV lower (about 14% of a typical barrier) in 24, and that much higher in 11. Only 10 of the lower ones were converged saddles that lead to the products, and those were at most 0.5 eV lower.", "As a test of the program alone, VASP made r²SCAN+rVV10 single points on the same structures for 1099 steps of smaller fragments without spin. Its barriers differed from our DFT code's by a mean 0.004 eV (0.6% of their mean size), and by at most 0.03."], "outcome": "The top is a saddle that was converged on DFT's forces, with a negative curvature along its mode. DFT relaxations from its two sides gave the structures before and after it. Those could stop at 0.05 eV/Å, so either may be a shelf and no true minimum. The saddle's mode hardly changes the reacting O–H or O–H distance, so it's mainly another motion, such as a turn, a slide or an approach to the slab.", "top_above_the_reactants_eV": {"rev-vdW-DF2": 0.28, "r²SCAN+rVV10": 0.24, "optB88-vdW": 0.28, "RPBE": 0.45, "range": "0.21 eV, 67% of their mean size (0.04 eV without RPBE)"}, "reaction_energy_eV": {"rev-vdW-DF2": 0.08, "r²SCAN+rVV10": 0.0, "optB88-vdW": 0.11, "RPBE": 0.3, "range": "0.30 eV, 245% of their mean size (0.11 eV without RPBE)", "signs": "too near zero to tell"}, "rates": {"about": "By transition-state theory, at kT/h over the highest in free energy of the top and the two sides, with no tunnelling, diffusion or count of equivalent paths. Where two fragments meet, a constant is per site, and is to be multiplied by both coverages. The adsorbate's atoms vibrate harmonically on a rigid slab, with imaginary modes and those under 50 cm⁻¹ raised to that, which understates the entropy of what is loosely bound.", "°C": [200, 300, 400], "forward": {"rev-vdW-DF2_zero_point_change_to_the_top_eV": 0.0, "rev-vdW-DF2_prefactor_over_the_top_at_300_°C_per_s": "9.8e+10", "log10_rate_constant_per_s": {"rev-vdW-DF2": [8.1, 8.5, 8.8], "r²SCAN+rVV10": [8.5, 8.9, 9.1], "optB88-vdW": [8.1, 8.5, 8.8], "RPBE": [6.3, 7.0, 7.5], "range": [2.2, 1.9, 1.6], "range_without_RPBE": [0.4, 0.4, 0.3]}}, "backward": {"rev-vdW-DF2_zero_point_change_to_the_top_eV": -0.01, "rev-vdW-DF2_prefactor_over_the_top_at_300_°C_per_s": "3.6e+12", "log10_rate_constant_per_s": {"rev-vdW-DF2": [10.6, 10.9, 11.2], "r²SCAN+rVV10": [10.2, 10.6, 10.9], "optB88-vdW": [10.9, 11.2, 11.4], "RPBE": [11.1, 11.3, 11.5], "range": [0.9, 0.7, 0.6], "range_without_RPBE": [0.7, 0.6, 0.5]}}}, "in_rev-vdW-DF2": {"apart": {"acac*": "C to 1 Rh (×3); O to 2 Rh; O to 1 Rh", "H2O*": "O to 1 Rh", "Hacac*": "C to 1 Rh (×3); O to 1 Rh (×2)", "OH*": "O to 3 Rh"}, "along_the_path": {"before": {"eV_against_the_top_on_the_structures_mesh": -0.1, "parting_O15–H17_Å": 1.04, "forming_O6–H17_Å": 1.5, "bonded": "C to 1 Rh (×3); O to 1 Rh (×3)"}, "top": {"eV_against_the_top_on_the_structures_mesh": 0.0, "parting_O15–H17_Å": 1.45, "forming_O6–H17_Å": 1.05, "bonded": "C to 1 Rh (×3); O to 1 Rh (×3)"}, "after": {"eV_against_the_top_on_the_structures_mesh": -0.05, "parting_O15–H17_Å": 1.52, "forming_O6–H17_Å": 1.02, "bonded": "C to 1 Rh (×3); O to 1 Rh (×2); O to 2 Rh"}}, "at_the_top": {"bonds_to_the_slab_Å": {"C5–Rh(s)": [2.17], "O6–Rh(s)": [2.17], "C7–Rh(s)": [2.15], "C9–Rh(s)": [2.28], "O14–Rh(s)": [2.05], "O15–Rh(s)": [2.08]}, "own_bonds_Å": {"C1–C5": 1.52, "C5–O6": 1.41, "C5–C7": 1.47, "C7–C9": 1.45, "C9–C10": 1.51, "C9–O14": 1.32}, "bader_charge_e": -0.81, "bader_charges_e": {"C1": 0.02, "C5": 0.41, "O6": -1.04, "C7": -0.09, "C9": 0.64, "C10": 0.01, "O14": -1.01, "O15": -1.07}, "work_function_eV": {"clean": 5.43, "with_it": 4.49}, "d_band_centre_of_the_bonded_atoms_when_clean_eV": -1.77, "largest_move_of_a_slab_atom_Å": 0.17, "wavenumbers_cm-1": "74i 99 102 124 138 181 195 228 240 273 286 290 325 345 404 427 435 461 503 572 614 677 808 834 877 932 975 984 999 1065 1133 1173 1198 1266 1339 1342 1359 1383 1408 1412 1425 1443 2267 2848 2902 2936 2994 3013 3028 3032 3632", "structure_Å": "C1 0.00 0.00 3.14; H2 0.43 0.14 4.15; H3 -1.00 0.45 3.11; H4 -0.10 -1.08 2.95; C5 0.91 0.66 2.12; O6 2.21 0.12 2.12; C7 0.97 2.13 2.14; H8 0.06 2.59 2.54; C9 2.15 2.97 2.20; C10 2.00 4.32 2.87; H11 2.66 5.08 2.40; H12 0.96 4.70 2.86; H13 2.33 4.21 3.92; O14 3.40 2.57 2.06; O15 2.22 -2.32 1.88; H16 1.88 -3.09 2.38; H17 2.17 -0.92 2.24; Rh(s) 0.03 0.33 0.16; Rh(s) 2.72 0.28 0.02; Rh(s) 1.30 2.72 0.10; Rh(s) 4.02 2.64 0.10; Rh(s) 1.33 -2.08 0.01"}}, "run_times": ["a search for a fragment's poses with the learned potential PET-MAD (78 atoms): 331 s on 16 vCPUs (AMD EPYC).", "a search for a step's saddles with the learned potential PET-MAD (81 atoms): 1,008 s on 16 vCPUs (AMD EPYC).", "rev-vdW-DF2 search for a saddle and its ends in our DFT code, with the learned potential PET-MAD choosing the steps (81 atoms): 745 s on 16 vCPUs (AMD EPYC).", "rev-vdW-DF2 relaxation of a slab in our DFT code (64 atoms): 27 s on 16 vCPUs (AMD EPYC).", "rev-vdW-DF2 single point on a slab in our DFT code, with a search for lower electronic states, 3 runs (64 to 81 atoms): 18 to 495 s each on 16 vCPUs (AMD EPYC).", "r²SCAN+rVV10 single point on a slab in our DFT code, with a search for lower electronic states, 2 runs (64 to 81 atoms): 101 to 258 s each on 16 vCPUs (AMD EPYC).", "optB88-vdW single point on a slab in our DFT code, with a search for lower electronic states, 2 runs (64 to 81 atoms): 40 to 86 s each on 16 vCPUs (AMD EPYC, Intel Xeon).", "RPBE single point on a slab in our DFT code, with a search for lower electronic states, 2 runs (64 to 81 atoms): 29 to 54 s each on 16 vCPUs (AMD EPYC).", "searches for saddles and their ends with a learned potential, and not DFT (81 atoms): 29 s on one shared H100.", "rev-vdW-DF2 force constants of an adsorbate by finite differences in our DFT code, 3 runs (81 atoms): 587 to 799 s each on 16 vCPUs (AMD EPYC)."]}